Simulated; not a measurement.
{"material": "amorphous Si₄₃N₃₁H₂₆ at 2.495 g/cm³", "nominal_atomic_percent": {"H": 26.0, "N": 31.0, "Si": 43.0}, "how_its_cells_were_made": "Learned potentials (NEPs) cooled 6 melts of about 123 atoms (starting temperature 3400 to 3800 K) at 7.4 to 120 K/ps, at the stated density. Of several coolings of each, the amorphous one of lowest energy was annealed by the learned potential PET-MAD. The amorphous ones were 5 from NEP89 and 1 from the NEP fitted to PBEsol. VASP, in r²SCAN+rVV10 without spin, then relaxed each glass's atoms at 0 K. Springs hindered gas molecules from forming while it was hot. The density is an input. So fast a quench leaves far more dangling bonds than a real film has, and the composition may really crystallise or unmix.", "cell": "Number 4 of 6. One cell's values scatter about the glass's.", "atoms_in_the_cell": {"H": 32, "N": 38, "Si": 53}, "structure": {"method": "A learned potential's quench, last relaxed in r²SCAN+rVV10 by our DFT code.", "cubic_cell_side_angstrom": 11.097, "positions_angstrom": {"H": [[0.53, 1.04, 9.32], [1.22, 4.3, 1.72], [6.0, 4.4, 6.63], [9.61, 1.34, 8.07], [11.0, 0.29, 7.06], [1.79, 10.28, 9.83], [10.59, 6.47, 7.03], [7.79, 9.14, 4.25], [7.18, 5.96, 2.87], [8.75, 0.21, 6.26], [8.53, 9.57, 6.97], [8.98, 2.11, 10.25], [0.23, 5.09, 9.12], [10.36, 1.04, 4.83], [3.31, 0.25, 9.01], [4.69, 8.88, 4.88], [10.19, 10.03, 4.77], [10.97, 3.11, 10.21], [0.02, 9.29, 8.04], [4.61, 8.73, 0.89], [8.61, 7.45, 6.0], [4.83, 7.9, 9.89], [9.4, 4.22, 10.45], [2.41, 5.81, 5.91], [10.31, 4.11, 1.36], [1.61, 7.52, 7.67], [8.4, 7.6, 8.11], [6.78, 8.1, 6.19], [6.92, 4.92, 4.58], [6.0, 6.28, 7.43], [1.98, 1.22, 7.7], [8.41, 6.0, 1.14]], "N": [[2.68, 2.33, 3.09], [0.78, 7.93, 10.37], [6.01, 10.45, 11.01], [8.04, 0.64, 3.77], [4.95, 1.97, 10.11], [5.88, 10.2, 2.85], [2.34, 3.02, 9.39], [0.04, 2.84, 3.49], [4.67, 5.98, 2.02], [2.18, 9.49, 1.14], [6.26, 4.22, 0.65], [3.49, 3.48, 0.8], [9.02, 8.13, 10.94], [4.48, 4.83, 9.76], [6.41, 10.64, 5.78], [6.75, 3.66, 8.9], [3.05, 10.24, 3.66], [7.07, 0.93, 8.76], [1.66, 0.98, 5.22], [7.1, 6.25, 10.02], [8.27, 3.44, 2.8], [0.66, 8.55, 3.28], [8.26, 10.21, 1.47], [10.83, 10.34, 0.35], [3.75, 10.72, 6.48], [8.66, 10.56, 9.8], [4.78, 1.12, 4.38], [6.92, 1.57, 1.25], [3.81, 3.74, 5.12], [0.77, 0.23, 2.76], [4.17, 0.82, 1.5], [5.15, 2.03, 7.09], [9.73, 1.5, 1.55], [1.4, 1.61, 0.58], [6.69, 7.9, 1.39], [5.36, 3.37, 2.82], [1.45, 9.35, 5.79], [6.4, 9.37, 8.41]], "Si": [[4.74, 7.43, 4.66], [3.34, 5.82, 8.8], [5.5, 0.96, 0.38], [5.93, 2.14, 8.68], [6.82, 3.14, 1.9], [9.22, 9.81, 0.1], [1.24, 1.59, 3.7], [10.03, 7.13, 5.82], [4.22, 2.65, 3.87], [10.49, 7.23, 0.1], [0.89, 1.34, 6.71], [9.9, 3.04, 2.28], [7.76, 7.05, 0.33], [6.03, 6.86, 2.65], [3.28, 6.61, 2.91], [3.8, 3.3, 10.24], [4.66, 6.84, 7.08], [2.88, 2.01, 1.44], [4.3, 3.55, 6.76], [4.43, 0.01, 3.04], [8.95, 1.16, 5.17], [0.09, 0.65, 1.27], [8.94, 3.32, 6.16], [6.95, 10.5, 9.54], [6.62, 9.62, 1.38], [1.58, 5.72, 1.52], [8.25, 0.74, 2.03], [4.78, 4.37, 1.54], [0.18, 3.53, 6.75], [2.21, 3.98, 7.92], [3.27, 10.19, 8.09], [3.29, 8.17, 1.1], [0.46, 4.2, 4.51], [7.07, 9.41, 6.83], [2.54, 10.59, 5.29], [1.14, 9.53, 10.89], [8.73, 1.09, 9.22], [7.37, 4.41, 7.46], [5.08, 0.62, 6.02], [6.2, 4.77, 10.13], [2.19, 6.83, 10.62], [0.06, 8.91, 4.88], [1.66, 9.85, 2.7], [2.64, 4.97, 4.68], [8.28, 4.47, 4.22], [1.37, 8.98, 7.49], [11.09, 7.19, 2.35], [10.07, 5.39, 9.84], [4.86, 8.59, 8.58], [7.02, 10.41, 4.17], [1.01, 2.21, 10.09], [10.08, 5.87, 3.94], [8.25, 6.24, 8.66]]}}, "density": {"method": "It's an input.", "g_per_cm3": 2.5}, "pressure": {"method": "The static pressure at that density, in r²SCAN+rVV10 by our DFT code.", "known_error": "It was within 1.5 GPa of VASP's in 19 films. It depends on the quench, and isn't a prediction of a deposited film's stress.", "gpa": 4.2}, "thermal_conductivity": {"method": "Calculated by the harmonic theory of Allen and Feldman, in r²SCAN+rVV10 without spin, by our plane-wave PAW DFT code. That relaxed the cell's atoms again at its volume, to 0.003 eV/Å, and found its force constants by perturbation theory, at 500 eV and the k-point (¼, ¼, ¼). They were interpolated to 4×4×4 wavevectors. The long-ranged forces of the Born charges are left out in this cell, where the filled and empty levels at that k-point, which may be a defect's, lie within 0.5 eV, and the levels there are smeared by 0.05 eV. A mode's diffusivity sums its couplings to the others by the heat flux, and we gave that sum's delta function a Gaussian's standard deviation of 1.6 meV, which is four spacings of the lower half of the modes. The modes have Bose–Einstein statistics, and the structure is frozen at every temperature. Anharmonicity, the long free paths of sound waves, any electrons' heat and a film's interfaces are left out.", "known_error": "It failed its check, and can read far too low. For 17 films of silicon nitride, silicon and carbon at room temperature, it gave a median 0.7 of the measured value, and 0.4 to 1.0 for eight in ten. It told them apart no better than one constant does. Hydrogenated silicon came out at a third of the measured value, and a bulk diamond-like carbon at under a tenth. Three carbon films read 0.8 to 1.5 at room temperature, and 0.4 to 0.9 at 100 K.", "at_300_k_w_per_m_k": 0.805, "along_x_y_and_z_at_300_k_w_per_m_k": [0.858, 0.698, 0.86], "by_temperature_w_per_m_k": {"100 K": 0.369, "150 K": 0.537, "200 K": 0.656, "250 K": 0.742, "300 K": 0.805, "400 K": 0.887, "500 K": 0.936, "600 K": 0.966}}, "run_times": ["r²SCAN+rVV10 relaxation, perturbation theory and Allen–Feldman sums in our DFT code (123 atoms): 861 s on 16 vCPUs (AMD EPYC)."]}